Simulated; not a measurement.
{"formula": "Nb6MoFe", "space_group": "I4/mmm", "property": "orbital make-up of the electronic states", "method": {"name": "r²SCAN, with Löwdin's projections of the states", "program": "our DFT code", "known_error": "In our tests on 61 crystals, our DFT code and VASP agreed within 0.05 eV on a centre and 1 point on a share nine times in ten, but another choice of orbitals often changes a share by 10 to 60% of itself, and typically moves a centre by 0.1 eV, or by 0.3 for an early metal's d and 0.7 for a metal's p."}, "notes": ["Our DFT code projects the states on free atoms' orbitals, made orthogonal by Löwdin's method, and our own script averages over energy, so counts and shares are approximate.", "A shell's centre is the mean energy of the middle 80% of its filled states, over all its element's atoms, and its marks are the means around their 10% and 90% points. Its count includes its share of the bonds, so a formally empty shell has one too.", "Energies are from the Fermi level, and states are counted down to −12 eV, or −17 for Nb 4d and Mo 4d. A shell may have gaps between its marks, so its centre is a mean and needn't be a level. Weight in a distant band can pull a mark far out, and the centre too.", "Densities of states are of both spins, and are converged to about 5%, except beside narrow peaks and in dips. Those at the Fermi level are averaged over about 0.1 eV, so beside a steep edge they take in its tail.", "The rest of the states lies in shells that aren't named, such as most elements' outer s, or in no orbital, as between the atoms. Most metals' empty p shells aren't projected on, so their neighbours' counts and shares take in part of that weight.", "The remaining notes are on the crystal's structure and ground state.", "r²SCAN puts the magnetic metals Cr, Fe and Co too low in energy beside many of their compounds, so one that has been made can seem unstable, most of all where that element is among its competing phases.", "r²SCAN can give a metal moments that are too large, or that the real one lacks, and can choose the wrong order."], "structure": {"cell": {"a": 4.55, "c": 13.03}, "sites": [["Nb", "4e", 0, 0, 0.2489], ["Nb", "8g", 0, 0.5, 0.1197], ["Mo", "2a", 0, 0, 0], ["Fe", "2b", 0, 0, 0.5]], "relaxed_in": "r²SCAN", "starting_structure": "a calculated one from the Alexandria database"}, "values": {"filled_shells": {"Nb 4d": {"electrons_per_atom": 4.2, "centre_eV": -1.93, "lower_mark_eV": -3.6, "upper_mark_eV": -0.5}, "Mo 4d": {"electrons_per_atom": 5.3, "centre_eV": -2.08, "lower_mark_eV": -3.7, "upper_mark_eV": -0.6}, "Fe 3d": {"electrons_per_atom": 6.7, "centre_eV": -2.12, "lower_mark_eV": -3.6, "upper_mark_eV": -0.6}}, "states_at_the_fermi_level_per_eV_per_atom": 0.75, "mean_states_per_eV_per_atom_in_ranges_from_the_fermi_level": {"−1.5 to 0 eV": 1.3, "−0.3 to 0 eV": 0.95, "0 to 0.3 eV": 0.69, "0 to 1.5 eV": 0.68}, "shares_at_the_fermi_level_percent": {"Nb 4d": 65, "Fe 3d": 10, "Mo 4d": 9, "the rest": 17}, "states_at_the_fermi_level_per_eV_per_atom_of_its_element": {"Nb 4d": 0.65, "Mo 4d": 0.52, "Fe 3d": 0.61}}, "ground_state": {"method": "r²SCAN", "program": "our DFT code", "energy_above_hull_meV_per_atom": 47, "magnetic_order": "antiferromagnetic"}, "notes_on_the_results": {"notes": ["Within 1.5 eV of the Fermi level the density of states, per eV and atom and averaged over about 0.1 eV, is highest (1.56) at −0.80 eV. Within 1.5 eV of the Fermi level it is lowest (0.43) at +1.00 eV."]}, "run_times": {"this_property": ["Our DFT code, r²SCAN single point with density of states (16 atoms, 6×6×6 k-mesh, 1,440-point k-mesh for the density of states, spin-polarised): 78 s on 16 vCPUs (AMD EPYC)."]}}